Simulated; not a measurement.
{"formula": "NiRh6Ir", "space_group": "C2/m", "property": "magnetic ground state among collinear orders", "method": {"name": "r²SCAN", "program": "dft", "known_error": "On metals of V to Ni other than oxides and halides in our tests, it told rightly whether a magnet has a net moment or is an antiferromagnet in 82 of 96, made strong magnets' net moments 14% too large on average, and gave moments to 13 of 22 that have no magnetic order. Its competing phases and elements may have used any of our builds. Put on one zero, their energies agreed within 0.13 meV per atom in nine of ten, but about one magnetic run in fifty ended in another state."}, "notes": ["The moments are spins alone, and a site's is that within a sphere whose radius is about 0.4 of its atom's shortest bond.", "A label such as Rh1 counts that element's sites, in the structure's order.", "The values with spin–orbit coupling rest on a further run, with no atom moved and the spins started along c. All the others leave it out.", "Plain r²SCAN's moments in the antiferromagnetic metals that we tested were about right where the measured ones are large, but 1 to 2 μB too high where those are about 2 μB or less. Plain r²SCAN also gives moments, small or large, to many metals that have no magnetic order."], "caution": "Some of these results are doubtful; see the notes after them.", "structure": {"cell": {"a": 8.442, "b": 3.777, "c": 7.559, "beta": 116.67}, "sites": [["Ni", "2a", 0, 0, 0], ["Rh", "4i", 0.2467, 0, 0.3712], ["Rh", "4i", 0.2528, 0, 0.8787], ["Rh", "4i", 0.4988, 0, 0.2495], ["Ir", "2c", 0, 0, 0.5]], "relaxed_in": "r²SCAN", "starting_structure": "a calculated one from the Alexandria database"}, "values": {"magnetic_order": "antiferromagnetic", "kind_of_order_is_decided_in_this_method": false, "net_moment_μB_per_formula_unit": 0.0, "site_moments_μB": {"Ni": [0.8, -0.8], "Rh1": [0.07, -0.07], "Rh2": [0.26, -0.26], "Rh3": [0.15, -0.15]}, "with_spin_orbit": {"sizes_of_spin_moments_μB": {"Ni": 0.81, "Rh": {"from": 0.07, "to": 0.26}}}, "without_it_on_the_same_k_points": {"sizes_of_spin_moments_μB": {"Ni": 0.83, "Rh": {"from": 0.07, "to": 0.27}}}, "list_of_orders": [{"order": "the ground state's order (spins opposed in none of the Ni–Ni pairs at 3.78 Å, none at 4.62 Å, none of the Rh2–Rh2 pairs at 5.34 Å, all at 5.39 Å and half of the Ni–Ni pairs at 7.06 Å)", "energy_meV_per_magnetic_atom": -1.9}, {"order": "parallel spins", "energy_meV_per_magnetic_atom": 0}, {"order": "spins opposed in none of the Ni–Ni pairs at 3.78 Å, half at 4.62 Å, all of the Rh2–Rh2 pairs at 5.39 Å and 3/4 of the Ni–Ni pairs at 7.06 Å (0.3 μB on only half of the Rh)", "energy_meV_per_magnetic_atom": 11.0}]}, "ground_state": {"method": "r²SCAN", "program": "dft", "energy_above_hull_meV_per_atom": 20}, "notes_on_the_results": {"notes": ["By their coarse meshes of k-points, the list's energies can be several meV off.", "The magnetic order is undecided, since the lowest states are too close to rank with confidence. One of them has a net moment of 1.3 μB per formula unit, and the values are for another. Spins are parallel out to 4.62 Å, and opposed in half of the Ni–Ni pairs at 7.06 Å and in half at 7.56 Å. The spins form alternating (001) layers, 6.8 Å apart.", "This is the lowest state found from eight collinear starts. The list's distances and energies, per Ni, are from rougher runs with fewer k-points, on the structure relaxed from parallel spins. With the two compared states relaxed and with the full k-points, this state lies 1.6 meV per Ni below parallel spins. The list leaves out further states, from +19.3 up."]}}